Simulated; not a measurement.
{"material": "amorphous SiO₂/largely crystalline HfO₂ with an oxide layer of 75% Te and 25% Zr", "family": "dipole layers between amorphous silica and largely crystalline hafnia", "design": {"dopant": "Te", "codopant": "Zr", "share": 25}, "added_cations_1e14_per_cm2": {"Te": 5.44, "Zr": 1.81}, "method": "Learned potentials made this structure. NEP89 quenched the two films, and PET-MAD relaxed them, and then, with every mass set to 25 u, melted the middle of the stack at 5000 K, held it at 3200 K for 4.5 ps, cooled it to 1400 K in 9 ps and then to 100 K, and relaxed it. r²SCAN at 500 eV (PAW, Γ point, dipole correction) then relaxed it for up to 12 steps, towards 0.12 eV/Å. Atoms tagged 0 stayed where the potentials put them, and those tagged 2 moved as one body. The undoped stacks' and crystalline oxides' values were calculated beforehand in the DFT code, with the same PAW files. A threshold shift is the vacuum step of a blank, which is the same stack with a layer of HfO₂, less this stack's.", "check_against_measurements": "This method missed its check: for six elements, differences between mean shifts were 0.32 V off, where 0.25 was allowed and predicting no change gives 0.44. That supports a large change's direction, and not its size. The other quantities are unchecked. No measured shift was compared for Te. No measured shift was compared for Zr.", "limits": "There is no silicon channel, gate metal or fixed charge, and the layer was put at the interface by hand. The potentials have no explicit long-range electrostatics. PET-MAD's energies favour large dipoles more than r²SCAN's do, so it probably exaggerates differences between layers. The slab's free faces can set its gap. The melt's height is fixed by an assumed volume for each oxide, which the added thickness mostly repeats.", "note": "This is one small glass. Its step scatters from glass to glass by 0.6 to 1.2 V, depending on the layer, so only the mean of many is a prediction. A state's shares are as the DFT code divides it among the atoms, and another division would give other shares.", "zero_of_the_shifts": "The blank only adds HfO₂ to HfO₂, which should shift nothing, yet its vacuum step lies 0.26 ± 0.05 V from that of the stack with no layer, for an unknown cause. So the zero of these shifts is unsure by about that much, and those from the blank were mostly more negative than the measured ones.", "threshold_shift_of_all_cells_V": {"mean": -0.697, "standard_error": 0.067, "cells": 126, "mean_from_the_stack_with_no_layer": -0.439}, "r2SCAN": {"vacuum_step_hafnia_less_silica_eV": -0.726, "slab_gap_eV": 3.49, "highest_filled_state_shares": {"Si": 0.0, "O": 0.91, "Hf": 0.04, "Te": 0.05, "Zr": 0.0}, "lowest_empty_state_shares": {"Si": 0.0, "O": 0.43, "Hf": 0.13, "Te": 0.36, "Zr": 0.07}, "threshold_shift_V": -0.126, "largest_force_left_eV_per_angstrom": 0.112, "dopants": {"Te": {"effective_coordination_number": 3.15, "oxygen_bond_angstrom": 1.912, "share_of_its_oxygens_on_Si": 0.05, "share_of_its_oxygens_on_Hf": 0.7}, "Zr": {"effective_coordination_number": 5.53, "oxygen_bond_angstrom": 2.107, "share_of_its_oxygens_on_Si": 0.36, "share_of_its_oxygens_on_Hf": 0.27}}, "Si_O_Si_bridges": 46, "oxygens_on_one_Si": 4, "O_O_bonds": 0}, "structure_from_the_learned_potentials": {"cell_angstrom": [10.5, 10.5, 30.0], "elements": "Si O Si O O O O O O Si O O O O Si Si O Si O Si O O O O Si O Si Si O O Si O O Si Si Si O O O Si O Si O O O Si Si Si Si O O O O O O O O O O O Si Si O O Si O O Si O O O O O O O Hf Hf O O Hf O O O Hf O O Hf O Hf O O Hf O Hf O O Hf Hf O O Hf O O Hf O O O O Hf Hf Hf O O O O O Hf O Hf O O O O O O O O Hf Hf O O O Hf Hf Hf O O O O O O Hf Hf O O O O O O Te O O O O Te O O Te Te O O Te O O Te Zr O Zr", "tags": "000101000011010100011110011110011111011001010010000110010001110111100011112121111121212121212111112212112121222211122122222112111221221212221222111111111111111111111111", "positions_angstrom": [[9.522, 5.212, 6.477], [1.116, 10.161, 7.688], [8.882, 2.516, 6.47], [1.883, 9.91, 11.81], [2.77, 6.05, 5.645], [8.248, 3.253, 12.352], [8.828, 3.955, 5.693], [6.67, 3.954, 9.043], [2.35, 8.626, 5.762], [1.227, 9.735, 6.098], [0.284, 7.876, 12.522], [9.468, 5.561, 12.546], [7.623, 1.512, 6.203], [4.39, 7.933, 10.347], [9.323, 7.994, 6.417], [3.392, 4.397, 9.189], [2.025, 3.406, 5.382], [4.542, 7.228, 8.928], [2.175, 1.933, 7.433], [2.989, 0.486, 11.19], [8.412, 1.179, 10.667], [0.741, 1.856, 9.559], [2.445, 1.996, 11.505], [5.944, 7.46, 8.109], [6.15, 8.318, 6.729], [4.388, 0.249, 11.894], [9.418, 7.108, 12.068], [10.207, 8.072, 9.488], [2.85, 0.326, 9.554], [8.635, 5.38, 7.845], [1.447, 2.0, 5.976], [7.142, 9.412, 10.883], [6.152, 2.299, 10.949], [6.813, 8.708, 12.36], [9.389, 4.169, 11.72], [1.36, 2.867, 10.699], [1.71, 0.561, 5.255], [4.223, 3.058, 9.456], [5.601, 7.506, 12.459], [3.375, 7.465, 6.213], [9.518, 6.581, 5.634], [7.483, 1.94, 11.793], [7.717, 8.217, 6.309], [4.35, 5.684, 9.419], [3.365, 7.484, 7.838], [2.111, 4.739, 6.358], [1.582, 8.336, 11.655], [8.258, 4.146, 8.82], [6.875, 0.624, 7.369], [3.033, 4.495, 7.654], [9.944, 7.774, 7.923], [6.197, 9.378, 13.73], [0.3, 3.39, 11.796], [5.924, 9.937, 6.822], [8.842, 2.826, 8.068], [9.688, 9.542, 9.931], [4.935, 7.755, 5.758], [0.576, 4.932, 6.857], [10.242, 9.147, 5.728], [1.241, 7.961, 10.084], [8.248, 10.266, 9.904], [5.769, 2.682, 9.454], [5.98, 1.523, 8.362], [9.329, 7.083, 10.442], [4.262, 6.972, 11.678], [9.049, 4.396, 10.175], [8.165, 7.883, 12.722], [1.67, 0.915, 8.585], [10.326, 1.927, 6.098], [8.086, 10.448, 8.214], [2.04, 4.22, 10.072], [2.857, 7.521, 12.32], [3.27, 1.738, 14.03], [9.215, 9.751, 17.637], [1.471, 4.734, 24.741], [3.415, 2.719, 20.623], [8.476, 6.179, 23.21], [9.515, 6.4, 18.814], [1.725, 6.587, 20.779], [4.596, 5.824, 16.991], [9.207, 4.871, 16.385], [1.549, 1.244, 20.996], [6.719, 2.343, 22.735], [10.359, 2.89, 20.646], [1.465, 2.29, 24.678], [6.804, 0.482, 18.557], [3.22, 3.586, 24.317], [7.691, 2.38, 16.486], [6.721, 3.593, 24.321], [8.756, 3.913, 21.282], [4.974, 9.984, 24.737], [8.339, 4.738, 18.255], [10.218, 7.586, 22.72], [3.397, 7.741, 20.623], [5.045, 3.729, 20.469], [5.744, 7.401, 16.244], [6.506, 10.389, 20.386], [9.473, 8.411, 19.003], [6.724, 10.313, 22.924], [8.477, 9.991, 24.735], [2.351, 3.092, 17.009], [3.224, 5.057, 22.925], [10.226, 4.039, 18.902], [6.198, 7.074, 20.023], [10.221, 10.312, 22.914], [1.156, 3.842, 15.486], [3.219, 2.336, 22.729], [5.452, 1.335, 15.703], [4.974, 0.927, 23.215], [10.224, 8.84, 24.303], [1.472, 0.924, 23.202], [10.213, 2.34, 22.723], [2.908, 2.298, 18.762], [10.192, 2.096, 16.759], [7.19, 5.382, 19.815], [8.472, 2.298, 24.687], [4.974, 6.175, 23.214], [4.11, 3.746, 16.328], [3.226, 8.838, 24.307], [6.734, 7.591, 22.728], [3.228, 7.584, 22.725], [3.226, 10.309, 22.917], [4.968, 4.736, 24.745], [2.79, 9.496, 20.032], [4.617, 6.861, 18.752], [1.474, 7.543, 24.673], [5.008, 1.135, 21.045], [6.984, 3.221, 20.818], [8.656, 1.163, 17.934], [8.484, 7.547, 24.686], [6.723, 5.063, 22.932], [5.377, 3.201, 13.474], [8.472, 0.931, 23.209], [1.473, 6.17, 23.206], [1.031, 5.574, 19.191], [4.967, 2.293, 24.691], [1.628, 3.927, 20.602], [4.979, 7.544, 24.684], [8.473, 4.741, 24.742], [10.223, 5.057, 22.921], [4.829, 6.317, 21.211], [6.729, 8.841, 24.313], [10.22, 3.587, 24.313], [1.475, 9.984, 24.728], [4.6, 5.791, 14.614], [10.084, 1.384, 19.352], [2.377, 1.115, 16.475], [6.325, 4.693, 17.237], [7.098, 1.078, 13.048], [5.847, 2.561, 17.074], [7.775, 2.911, 18.978], [3.746, 9.744, 14.651], [0.166, 9.362, 20.21], [1.131, 7.571, 18.114], [3.913, 4.294, 13.591], [5.216, 8.809, 20.62], [2.439, 5.084, 17.848], [1.301, 7.393, 16.221], [1.373, 0.1, 19.405], [4.26, 5.367, 11.928], [7.987, 1.134, 21.081], [9.801, 3.369, 15.415], [3.198, 7.303, 16.105], [1.127, 9.17, 15.771], [2.142, 0.376, 14.774], [4.84, 7.96, 14.701], [7.702, 8.531, 19.909], [5.189, 0.926, 13.735]]}, "structure_after_r2SCAN": {"cell_angstrom": [10.5, 10.5, 30.0], "elements": "Si O Si O O O O O O Si O O O O Si Si O Si O Si O O O O Si O Si Si O O Si O O Si Si Si O O O Si O Si O O O Si Si Si Si O O O O O O O O O O O Si Si O O Si O O Si O O O O O O O Hf Hf O O Hf O O O Hf O O Hf O Hf O O Hf O Hf O O Hf Hf O O Hf O O Hf O O O O Hf Hf Hf O O O O O Hf O Hf O O O O O O O O Hf Hf O O O Hf Hf Hf O O O O O O Hf Hf O O O O O O Te O O O O Te O O Te Te O O Te O O Te Zr O Zr", "tags": "000101000011010100011110011110011111011001010010000110010001110111100011112121111121212121212111112212112121222211122122222112111221221212221222111111111111111111111111", "positions_angstrom": [[9.522, 5.212, 6.477], [1.116, 10.161, 7.688], [8.882, 2.516, 6.47], [1.914, 9.91, 11.805], [2.77, 6.05, 5.645], [8.246, 3.293, 12.336], [8.828, 3.955, 5.693], [6.67, 3.954, 9.043], [2.35, 8.626, 5.762], [1.227, 9.735, 6.098], [0.302, 7.897, 12.512], [9.493, 5.585, 12.528], [7.623, 1.512, 6.203], [4.418, 7.955, 10.335], [9.323, 7.994, 6.417], [3.388, 4.398, 9.191], [2.025, 3.406, 5.382], [4.542, 7.228, 8.928], [2.175, 1.933, 7.433], [3.014, 0.488, 11.187], [8.436, 1.23, 10.635], [0.742, 1.861, 9.552], [2.446, 1.987, 11.499], [5.944, 7.46, 8.109], [6.15, 8.318, 6.729], [4.42, 0.269, 11.887], [9.432, 7.137, 12.063], [10.215, 8.094, 9.486], [2.858, 0.331, 9.546], [8.635, 5.38, 7.845], [1.447, 2.0, 5.976], [7.184, 9.459, 10.886], [6.157, 2.307, 10.946], [6.859, 8.779, 12.373], [9.401, 4.191, 11.707], [1.366, 2.862, 10.7], [1.71, 0.561, 5.255], [4.225, 3.063, 9.449], [5.617, 7.623, 12.459], [3.375, 7.465, 6.213], [9.518, 6.581, 5.634], [7.503, 1.97, 11.774], [7.717, 8.217, 6.309], [4.337, 5.69, 9.425], [3.365, 7.484, 7.838], [2.111, 4.739, 6.358], [1.6, 8.344, 11.64], [8.258, 4.146, 8.82], [6.875, 0.624, 7.369], [3.033, 4.495, 7.654], [9.944, 7.774, 7.923], [6.29, 9.445, 13.762], [0.297, 3.389, 11.786], [5.924, 9.937, 6.822], [8.842, 2.826, 8.068], [9.722, 9.579, 9.918], [4.935, 7.755, 5.758], [0.576, 4.932, 6.857], [10.242, 9.147, 5.728], [1.25, 7.967, 10.071], [8.28, 10.3, 9.9], [5.768, 2.684, 9.452], [5.98, 1.523, 8.362], [9.321, 7.121, 10.438], [4.305, 7.023, 11.69], [9.063, 4.415, 10.162], [8.185, 7.907, 12.728], [1.67, 0.915, 8.585], [10.326, 1.927, 6.098], [8.086, 10.448, 8.214], [2.043, 4.221, 10.08], [2.865, 7.512, 12.287], [3.319, 1.8, 14.003], [9.409, 9.822, 17.688], [1.664, 4.894, 24.753], [3.633, 2.846, 20.643], [8.669, 6.338, 23.223], [9.742, 6.504, 18.827], [1.914, 6.714, 20.824], [4.805, 5.921, 17.033], [9.286, 4.912, 16.376], [1.732, 1.38, 20.993], [6.912, 2.503, 22.747], [10.556, 2.989, 20.641], [1.657, 2.45, 24.69], [6.984, 0.578, 18.585], [3.413, 3.746, 24.329], [7.793, 2.391, 16.469], [6.914, 3.753, 24.333], [8.961, 4.056, 21.222], [5.167, 10.144, 24.75], [8.549, 4.848, 18.298], [10.411, 7.746, 22.732], [3.573, 7.882, 20.654], [5.237, 3.872, 20.472], [5.906, 7.524, 16.285], [6.701, 10.505, 20.419], [9.678, 8.514, 19.068], [6.917, 10.473, 22.936], [8.67, 10.15, 24.747], [2.526, 3.229, 17.048], [3.417, 5.217, 22.938], [10.455, 4.127, 18.878], [6.387, 7.21, 20.051], [10.414, 10.472, 22.926], [1.254, 3.978, 15.587], [3.412, 2.496, 22.742], [5.536, 1.433, 15.698], [5.167, 1.087, 23.227], [10.417, 8.999, 24.316], [1.665, 1.084, 23.215], [10.406, 2.5, 22.736], [3.107, 2.428, 18.776], [10.286, 2.127, 16.679], [7.37, 5.516, 19.804], [8.665, 2.458, 24.699], [5.167, 6.335, 23.226], [4.25, 3.867, 16.295], [3.418, 8.998, 24.32], [6.927, 7.751, 22.741], [3.421, 7.744, 22.737], [3.419, 10.469, 22.929], [5.161, 4.896, 24.758], [2.977, 9.656, 20.108], [4.826, 6.977, 18.757], [1.666, 7.702, 24.685], [5.214, 1.285, 21.05], [7.183, 3.339, 20.818], [8.833, 1.238, 17.932], [8.677, 7.707, 24.698], [6.916, 5.223, 22.944], [5.466, 3.259, 13.475], [8.665, 1.091, 23.221], [1.666, 6.33, 23.219], [1.24, 5.668, 19.253], [5.16, 2.453, 24.703], [1.816, 4.048, 20.624], [5.172, 7.703, 24.696], [8.666, 4.901, 24.754], [10.416, 5.217, 22.933], [5.016, 6.471, 21.226], [6.922, 9.0, 24.326], [10.412, 3.747, 24.325], [1.668, 10.144, 24.74], [4.893, 5.89, 14.593], [10.286, 1.487, 19.326], [2.501, 1.263, 16.47], [6.486, 4.749, 17.271], [7.142, 1.093, 13.02], [6.006, 2.616, 17.077], [7.972, 3.014, 18.96], [3.85, 9.851, 14.686], [0.358, 9.5, 20.252], [1.401, 7.695, 18.201], [4.077, 4.422, 13.672], [5.397, 8.952, 20.605], [2.634, 5.2, 17.889], [1.47, 7.471, 16.319], [1.566, 0.212, 19.427], [4.366, 5.423, 11.964], [8.186, 1.285, 21.082], [9.944, 3.459, 15.405], [3.339, 7.297, 16.071], [1.367, 9.237, 15.856], [2.233, 0.457, 14.82], [4.978, 8.054, 14.749], [7.909, 8.655, 19.954], [5.229, 1.001, 13.74]]}, "run_times": ["melt and quench of 2 cells with the learned potential PET-MAD, 64 runs (168 atoms): 2,189 to 7,628 s each on 4 vCPUs (AMD EPYC, Intel Xeon).", "r²SCAN relaxation, 128 runs (168 atoms): 124 to 956 s each on 16 vCPUs (AMD EPYC, Intel Xeon).", "HSE06 single point, 3 runs (168 atoms): 392 to 545 s each on 16 vCPUs (AMD EPYC)."]}